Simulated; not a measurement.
{"formula": "Ag5Al", "space_group": "Cm", "property": "electric field gradients and quadrupole couplings", "method": {"name": "r²SCAN", "program": "dft", "known_error": "In our tests on 74 crystals, 83 quadrupole couplings of various elements lay typically 10% from the measured ones, and within 25% four times in five, though small ones can be far off."}, "notes": ["The gradients are for atoms at rest. Vzz is the tensor's principal value of largest size. A coupling is the size of eQVzz/h, for the isotope's tabulated quadrupole moment Q (Stone, IAEA, INDC(NDS)-0833, 2021). A site's number counts its element's sites in the structure's order."], "caution": "Some of these results are doubtful; see the notes after them.", "structure": {"cell": {"a": 10.585, "b": 2.918, "c": 6.82, "beta": 105.86}, "sites": [["Ag", "2a", 0, 0, 0], ["Ag", "2a", 0.0416, 0, 0.607], ["Ag", "2a", 0.3198, 0, 0.6789], ["Ag", "2a", 0.3746, 0, 0.2608], ["Ag", "2a", 0.6605, 0, 0.3356], ["Al", "2a", 0.711, 0, 0.9391]], "relaxed_in": "r²SCAN", "starting_structure": "a calculated one from the Alexandria database"}, "values": {"sites": {"Ag1": {"Vzz_1e21_V_per_m2": 1.29, "asymmetry": 0.67}, "Ag2": {"Vzz_1e21_V_per_m2": 1.37, "asymmetry": 0.1}, "Ag3": {"Vzz_1e21_V_per_m2": 1.55, "asymmetry": 0.04}, "Ag4": {"Vzz_1e21_V_per_m2": -2.21, "asymmetry": 0.58}, "Ag5": {"Vzz_1e21_V_per_m2": -0.66, "asymmetry": 0.07}, "Al": {"Vzz_1e21_V_per_m2": -0.16, "asymmetry": 0.04, "Vzz_axis": "towards a neighbouring Ag", "isotope": "27Al", "quadrupole_coupling_size_MHz": 0.567, "highest_NQR_line_MHz": 0.17}}}, "ground_state": {"method": "r²SCAN", "program": "dft", "energy_above_hull_meV_per_atom": 29, "magnetic_order": "none"}, "notes_on_the_results": {"notes": ["At Al, a coarser mesh of k-points changes the gradient by 10%.", "By Löwdin's projections, Al's p orbital along the axis of Vzz holds 0.96 electrons, and the two across it 0.89 each on average. These counts move charge from anions to cations, so they compare only between sites with like neighbours, and to about 0.03 electron. In our tests an imbalance of under 0.2 electron followed the gradient poorly.", "At Ag1, Ag2, Ag3, Ag4 and Ag5, a coarser mesh of k-points may change the gradient by up to a quarter, or by 0.04 × 10²¹ V/m² where it is small."]}, "run_times": {"this_property": ["r²SCAN single point with electric field gradients, 2 runs (6 atoms): 21 s (1,800 k-points) and 37 s (3,840 k-points) on 16 vCPUs (AMD EPYC).", "r²SCAN single point (6 atoms, 972 k-points): 47 s on 4 vCPUs (AMD EPYC).", "Together these used 19 vCPU-minutes."]}}